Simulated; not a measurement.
{"formula": "Al2Si2O5(OH)4", "space_group": "P1", "property": "lattice thermal conductivity", "of": {"temperature_K": 600}, "method": {"name": "the phonons' Boltzmann equation with three-phonon, four-phonon and isotope scattering, and wave-like tunnelling between branches, on forces from r²SCAN+rVV10", "program": "The DFT code, phono3py 4.13 and FourPhonon 1.3, with our own scripts for the force constants", "known_error": "In our tests near 300 K, some in PBEsol, crystals that were too anharmonic for this method or had imaginary modes came out at 0.3 to 4 times the measured value."}, "notes": ["An element's sites are numbered in the order in which the structure lists them.", "Wavevectors q are in the reciprocal axes of the conventional cell.", "The remaining notes are on the crystal's structure and ground state.", "The gap in r²SCAN+rVV10 is typically 20 to 30% too narrow, by our tests."], "caution": "Some of these results are doubtful; see the notes after them.", "values": {"conductivity_W_per_m_K": null}, "structure": {"cell": {"a": 5.142, "b": 5.141, "c": 7.338, "alpha": 74.44, "beta": 84.5, "gamma": 60.2}, "sites": [["Al", "1a", 0, 0, 0], ["Al", "1a", 0.3291, 0.3293, 0.0018], ["H", "1a", 0.3462, 0.5685, 0.2603], ["H", "1a", 0.4642, 0.9179, 0.8512], ["H", "1a", 0.6849, 0.8898, 0.2617], ["H", "1a", 0.9601, 0.2766, 0.2491], ["Si", "1a", 0.0055, 0.8013, 0.6126], ["Si", "1a", 0.6626, 0.4582, 0.6145], ["O", "1a", 0.0407, 0.7251, 0.8386], ["O", "1a", 0.056, 0.2261, 0.1351], ["O", "1a", 0.2767, 0.1065, 0.848], ["O", "1a", 0.2909, 0.6099, 0.1299], ["O", "1a", 0.3264, 0.6326, 0.5183], ["O", "1a", 0.6609, 0.3451, 0.8401], ["O", "1a", 0.6753, 0.992, 0.13], ["O", "1a", 0.785, 0.703, 0.5422], ["O", "1a", 0.8609, 0.1721, 0.518]], "relaxed_in": "r²SCAN+rVV10", "starting_structure": "a measured one from the Crystallography Open Database"}, "ground_state": {"method": "r²SCAN+rVV10", "program": "dft", "energy_above_hull_meV_per_atom": 10, "magnetic_order": "none"}, "notes_on_the_results": {"notes": ["The conductivity isn't settled, since the calculation gives its phonons a mean width of 82.3% of their frequencies, counting none as over 100%, which is too wide for the method, whose limit is 8%. That width may be the method's error, since the crystal has stiff bonds, with phonons up to 3839 cm⁻¹, and where such bonds swing, as in a molecular ion, this method can overstate four-phonon scattering. Without four-phonon scattering, whose calculated rates are unsure once they are so high, the mean width would be 4.1%. The fitted force constants give no imaginary phonon.", "Much of the heat would pass by tunnelling between modes, which this method overestimates in a crystal of weakly bound layers, chains or molecules. The solution itself came to 1.23 W/(m K), as a mean over directions. That and the figures below may be far off, and count as no values. In our tests, crystals that were too anharmonic mostly came out at 0.4 to 0.9 times their measured conductivities, but CuI at 4 times. The force constants were fitted to the forces in 296 randomly displaced supercells, with Born charges found by perturbation theory with r²SCAN.", "By direction, the solution came to 1.08 W/(m K) along a, 1.07 along b and 1.36 along c, and its principal values are 0.98, 1.28 and 1.42. The lowest lies 29° from b. The lowest isn't settled, since much of it is tunnelling between modes, which this method overestimates across weakly bound layers or chains.", "The heat capacity is 3.42 MJ/(m³ K). In displacements as large as classical thermal motion's, the cubic forces are 21% of the harmonic ones. The strongest bonds set that figure, which says little of a loosely held atom. Over all the modes, most of which carry little heat, the phonons' widths are on average 82.3% of their frequencies, and would be 4.1% without four-phonon scattering. Four-phonon collisions make 92% of the scattering of those that carry the heat.", "Half of the heat is carried by phonons below 98 cm⁻¹, and nine tenths below 204, in a spectrum that reaches 3839 and whose widest gap runs from 1159 to 3749. Half is carried by free paths of over 0.57 nm, in modes that hold 1.1% of the heat capacity. Half is carried by phonons that are faster than 4.5 km/s, and half by those that live longer than 0.13 ps. These medians follow whichever modes still carry the heat, so more scattering can raise them.", "By frequency, in steps of 100 cm⁻¹ from zero, the shares of the heat are 52, 37, 5, 0, 0, 0 and 0%, with 5% above 700. By branch, counted from the lowest at each wavevector, the first 6 carry 20, 30, 25, 7, 6 and 2%, and the other 45 together 10%.", "These are the 8 modes with the largest shares of the heat on this mesh of 405 wavevectors, each with its number of equivalent wavevectors, its frequency, speed and lifetime, and their joint share: branch 3 at q = (1/9, 0, 0), ×2, 67 cm⁻¹, 7.9 km/s, 0.63 ps, 4.0%; branch 3 at q = (0, 0, 1/5), ×2, 62 cm⁻¹, 6.0 km/s, 0.69 ps, 3.1%; branch 2 at q = (0, 1/9, 0), ×2, 40 cm⁻¹, 4.1 km/s, 1.4 ps, 2.4%; branch 2 at q = (1/9, 0, 0), ×2, 39 cm⁻¹, 4.0 km/s, 1.3 ps, 2.2%; branch 3 at q = (0, 1/9, 0), ×2, 66 cm⁻¹, 7.7 km/s, 0.34 ps, 2.0%; branch 3 at q = (1/9, 1/9, 0), ×2, 71 cm⁻¹, 8.5 km/s, 0.28 ps, 2.0%; branch 3 at q = (1/9, 1/9, 1/5), ×2, 74 cm⁻¹, 7.9 km/s, 0.27 ps, 1.9%; branch 2 at q = (−1/9, 1/9, 1/5), ×2, 70 cm⁻¹, 4.5 km/s, 0.96 ps, 1.6%. The modes nearest Γ also stand for the longer waves that the mesh misses, so their shares, and those of the lowest frequencies, depend on the mesh. The four-phonon rates are sampled at random, so the lifetime and share of a mode that is scattered mostly that way can be far off.", "It would be the same with one isotope of each element, and the same by relaxation times, which treat every collision as resisting the flow. Tunnelling between modes gives 83% of it, or 1.0 W/(m K), which is left out of the shares of the heat above. Our own correction for the longest sound waves, which phono3py's mesh samples poorly, gives 2% of the conductivity. In grains of 100 nm, whose walls scatter every phonon, it is 1.22 W/(m K), or 99% as much. That includes 1.0 W/(m K) of tunnelling, which was calculated again with the walls' scattering added to the modes' widths. Of the heat in those grains, tunnelling aside, half is carried below 99 cm⁻¹ and nine tenths below 206, and the lowest three branches carry 75%. Tunnelling isn't calculated again for the mean value with one isotope of each element, but is held at 1.0 W/(m K). No value is given without four-phonon scattering, since it came out over three times as high or unphysical, as can happen where a mode has almost no three-phonon decay on the mesh.", "By the fitted force constants, the lowest optical mode at Γ is 126 cm⁻¹, with 70% of its kinetic energy on O (36% on O8), 16% on Si and 13% on Al; and the lowest mode of the waves that double the cell, at q = (0, 0, 1/2), is 27 cm⁻¹, moving the atoms mostly along a, with 56% of its kinetic energy on O, 22% on Si (11% on Si1 and 11% on Si2) and 21% on Al (11% on Al1 and 10% on Al2). Under 40 cm⁻¹ the fit can be off by tens of cm⁻¹, and can hide a weak instability. A mode can be low because its atoms are heavy, so these shares needn't show which atom is held most loosely.", "At 600 K its phonons are strongly damped. Heat then also shifts their frequencies, which is left out, and can change the value by a third or more. The widths and the four-phonon share may be too high, and the conductivity too low, since the crystal has stiff bonds, with phonons up to 3839 cm⁻¹, and where such bonds swing, as in a molecular ion, this method can overstate four-phonon scattering. Hydrogen's zero-point motion is large, and its effect on the force constants is left out. In our test, r²SCAN gave LiH 1.5 times its measured conductivity, and NaH 3 times a pressed pellet's.", "In its harmonic spectrum, by frozen waves, a mode at Γ or on the zone's boundary is too soft, beside the calculation's noise, to be sure of its frequency or that it's real."]}, "run_times": {"this_property": ["Drawing of randomly displaced supercells: 7 s on 4 vCPUs (AMD EPYC).", "r²SCAN+rVV10 single point, 286 runs: from 4 s (51 atoms, 2×2×2 k-mesh) to 13 s (85 atoms, 12 k-points) on 16 vCPUs (AMD EPYC), summing to 38 min.", "r²SCAN+rVV10 single point, 14 runs (51 atoms, 6 k-points): 10 to 14 s each on 4 vCPUs (AMD EPYC), summing to 2.7 min.", "r²SCAN DFPT permittivity and Born charges with their ground state (17 atoms, 75 k-points, further k-points of its own for the field's response): 11 s on 16 vCPUs (AMD EPYC).", "phono3py and FourPhonon, phonon Boltzmann transport with three-phonon scattering and randomly sampled four-phonon processes, after a fit of force constants to given forces (17 atoms, 405 three-phonon q-points): 29 min on 32 vCPUs (AMD EPYC).", "Together these used 26 vCPU-hours."]}}